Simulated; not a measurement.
{"formula": "K6IBr5", "space_group": "C2/m", "property": "phonon spectrum", "method": {"name": "harmonic phonons by finite displacements in r²SCAN+rVV10", "program": "The DFT code for the forces and phonopy 4.13 for the interpolation, with our own scripts for the force constants and sums", "known_error": "In our tests of r²SCAN on insulators without moments, the highest optical frequency at Γ, without any longitudinal shift, was typically 1.3% from the measured one (91 crystals) and the entropy at 298 K 1.2% (62), with nine in ten within about 6 and 4%, but one soft polar mode was 30% too low."}, "notes": ["The force constants are from frozen waves at 6 distinct wavevectors, on a superlattice that is at least 16 Å across.", "The LO–TO splitting is from Born charges and ε∞ found by perturbation theory with r²SCAN.", "The optical frequencies at Γ are without the shift of the longitudinal modes.", "The sums over the modes are given whether or not the crystal survives to each temperature, and leave out anharmonicity and thermal expansion.", "An instability between the calculated wavevectors could be missed, as could a weak one to a uniform strain.", "The Debye temperature is that of a Debye spectrum with the same mean frequency, and can lie far from the usual one, which rests on the sound waves.", "The dispersion's lines are in the reciprocal axes of the conventional cell, and run from Γ up to the wave that doubles the primitive cell. A point with * is interpolated, which is least sure for the lowest branches, and can make a real mode imaginary. At ζ = 0 the longitudinal modes have their shift for that direction.", "Wavevectors q are in the reciprocal axes of the conventional cell. After ≡ comes the shortest equivalent one.", "The values leave out spin–orbit coupling.", "The remaining notes are on the crystal's structure and ground state.", "The gap of a halide in r²SCAN+rVV10 is typically 25 to 35% too narrow, by our tests.", "With spin–orbit coupling a gap in r²SCAN+rVV10 is usually too narrow, so it needn't be nearer the real one than the gap without."], "values": {"has_imaginary_modes": false, "highest_frequency_cm-1": 168, "optical_frequencies_at_gamma_cm-1": [53, 55, 58, 60, 63, 63, 64, 67, 72, 73, 78, 79, 81, 82, 92, 99, 100, 105, 107, 114, 115, 115, 118, 118, 121, 125, 129, 130, 133, 134, 141, 144, 150], "highest_longitudinal_frequency_at_gamma_cm-1": 168, "frequencies_at_zone_boundary_cm-1": {"q = (1, 0, 0) ≡ (0, 1, 0)": [29, 32, 38, 38, 56, 57, 58, 58, 64, 64, 67, 67, 68, 72, 73, 79, 82, 91, 99, 100, 104, 106, 113, 115, 118, 121, 121, 121, 129, 130, 136, 136, 144, 146, 149, 158], "q = (1/2, 1/2, 0)": [32, 36, 47, 49, 51, 53, 54, 57, 63, 67, 68, 70, 72, 73, 74, 77, 77, 80, 104, 106, 108, 110, 114, 115, 115, 116, 123, 124, 128, 130, 134, 137, 140, 142, 149, 155], "q = (1/2, 1/2, 1/2)": [36, 37, 40, 42, 44, 45, 46, 48, 62, 67, 69, 72, 73, 78, 79, 82, 83, 91, 100, 100, 107, 108, 112, 117, 117, 117, 118, 125, 128, 130, 136, 136, 143, 143, 148, 153], "q = (1, 0, 1/2) ≡ (0, 1, 1/2)": [38, 38, 42, 42, 51, 52, 53, 55, 57, 58, 64, 68, 71, 78, 83, 84, 84, 84, 104, 109, 109, 109, 113, 114, 115, 118, 122, 123, 130, 130, 134, 135, 141, 141, 145, 149], "q = (0, 0, 1/2)": [44, 44, 47, 47, 52, 56, 58, 59, 60, 62, 63, 63, 64, 68, 80, 80, 81, 81, 104, 105, 107, 108, 112, 112, 115, 117, 123, 125, 127, 129, 133, 136, 137, 141, 158, 161]}, "dispersion_cm-1": {"(ζ, 0, 0)": {"ζ = 0": [0, 0, 0, 53, 55, 58, 60, 63, 63, 64, 67, 72, 73, 78, 79, 81, 83, 92, 99, 100, 105, 107, 114, 115, 117, 118, 121, 125, 127, 129, 130, 133, 141, 142, 150, 167], "ζ = 1/2*": [39, 39, 46, 46, 53, 53, 55, 56, 60, 60, 64, 64, 66, 75, 80, 81, 84, 84, 105, 106, 107, 109, 112, 115, 115, 117, 123, 124, 126, 129, 135, 136, 139, 142, 145, 160], "ζ = 1": [29, 32, 38, 38, 56, 57, 58, 58, 64, 64, 67, 67, 68, 72, 73, 79, 82, 91, 99, 100, 104, 106, 113, 115, 118, 121, 121, 121, 129, 130, 136, 136, 144, 146, 149, 158]}, "(0, ζ, 0)": {"ζ = 0": [0, 0, 0, 53, 55, 58, 60, 63, 63, 64, 67, 72, 73, 79, 79, 81, 83, 92, 99, 100, 105, 107, 114, 115, 115, 117, 121, 125, 129, 130, 133, 134, 134, 144, 150, 166], "ζ = 1/2*": [15, 30, 36, 45, 46, 53, 56, 59, 64, 67, 68, 70, 72, 72, 78, 83, 85, 87, 100, 101, 104, 107, 112, 114, 117, 119, 121, 123, 128, 130, 136, 136, 140, 144, 148, 163], "ζ = 1": [29, 32, 38, 38, 56, 57, 58, 58, 64, 64, 67, 67, 68, 72, 73, 79, 82, 91, 99, 100, 104, 106, 113, 115, 118, 121, 121, 121, 129, 130, 136, 136, 144, 146, 149, 158]}, "(0, 0, ζ)": {"ζ = 0": [0, 0, 0, 53, 55, 58, 60, 63, 63, 64, 67, 72, 73, 78, 79, 81, 83, 92, 99, 100, 105, 107, 114, 115, 117, 118, 121, 125, 127, 129, 130, 133, 141, 142, 150, 167], "ζ = 1/4*": [24, 24, 30, 54, 56, 56, 62, 62, 63, 63, 64, 66, 68, 79, 80, 80, 81, 84, 102, 103, 105, 107, 113, 114, 117, 117, 120, 126, 127, 129, 131, 134, 139, 141, 153, 165], "ζ = 1/2": [44, 44, 47, 47, 52, 56, 58, 59, 60, 62, 63, 63, 64, 68, 80, 80, 81, 81, 104, 105, 107, 108, 112, 112, 115, 117, 123, 125, 127, 129, 133, 136, 137, 141, 158, 161]}}, "density_of_states": {"bin_width_cm-1": 10, "percent_of_modes": [0, 1, 2, 4, 7, 8, 11, 9, 8, 1, 9, 13, 8, 8, 7, 2, 1]}, "mean_frequency_cm-1": 93, "mean_frequency_by_element_cm-1": {"K": 112, "I": 64, "Br": 75}, "debye_temperature_of_the_mean_frequency_K": 178, "widest_gap_cm-1": 0, "zero_point_energy_meV_per_atom": 17.3, "vibrational_free_energy_meV_per_atom": {"50 K": 16, "100 K": 7, "200 K": -25, "298 K": -68, "600 K": -247, "1000 K": -544}, "vibrational_entropy_J_per_K_mol_atoms": {"50 K": 9.4, "100 K": 22.0, "200 K": 37.8, "298 K": 47.5, "600 K": 64.8, "1000 K": 77.5}, "isochoric_heat_capacity_J_per_K_mol_atoms": {"50 K": 14.4, "100 K": 21.2, "200 K": 23.9, "298 K": 24.5, "600 K": 24.8, "1000 K": 24.9}, "isochoric_specific_heat_at_298_K_J_per_g_K": 0.386, "mean_on_site_force_constant_N_per_m": {"K": 31, "I": 37, "Br": 30}, "rms_displacement_along_one_axis_at_298_K_Å": {"K": 0.168, "I": 0.163, "Br": 0.166}, "rms_displacement_along_one_axis_at_0_K_Å": {"K": 0.067, "I": 0.051, "Br": 0.057}, "rms_displacement_by_axis_at_298_K_Å": {"K": {"a": 0.168, "b": 0.168, "c": 0.168}, "I": {"a": 0.161, "b": 0.163, "c": 0.162}, "Br": {"a": 0.166, "b": 0.166, "c": 0.166}}}, "structure": {"cell": {"a": 8.112, "b": 14.046, "c": 8.109, "beta": 109.51}, "sites": [["K", "4i", 0.2597, 0, 0.7445], ["K", "8j", 0.2421, 0.3275, 0.7441], ["I", "2a", 0, 0, 0], ["Br", "2d", 0, 0.5, 0.5], ["Br", "4g", 0, 0.3331, 0], ["Br", "4h", 0, 0.1636, 0.5]], "relaxed_in": "r²SCAN+rVV10", "starting_structure": "a calculated one from the Alexandria database"}, "ground_state": {"method": "r²SCAN+rVV10", "program": "dft", "energy_above_hull_meV_per_atom": 5, "magnetic_order": "none"}, "notes_on_the_results": {"notes": ["The zone's boundary is listed only where a wave doubles the cell. The softest mode there has 38% of its kinetic energy on I, 37% on Br and 25% on K. I moves furthest.", "The spectrum has no gap wider than 6 cm⁻¹."]}, "run_times": {"this_property": ["r²SCAN+rVV10 single point (12 atoms, 40 k-points): 11 s on 4 vCPUs (AMD EPYC).", "r²SCAN+rVV10 single point, 98 runs: from 5 s (12 atoms, 40 k-points) to 65 s (24 atoms, 20 k-points) on 16 vCPUs, summing to 32 min.", "r²SCAN DFPT permittivity and Born charges with their ground state (12 atoms, 3×3×3 k-mesh, further k-points of its own for the field's response): 7 s on 16 vCPUs (AMD EPYC).", "phonopy, phonon spectrum and thermal properties from given force constants (12 atoms): 2 s on 4 vCPUs (AMD EPYC).", "phonopy, phonon density of states from given force constants (12 atoms): 2 s on 4 vCPUs (AMD EPYC).", "phonopy, phonon dispersion from given force constants (12 atoms): 2 s on 4 vCPUs (AMD EPYC).", "Together these used 8.4 vCPU-hours."]}}